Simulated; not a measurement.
{"formula": "RbKSiTe3", "space_group": "P-1", "property": "Bader charges", "method": {"name": "r²SCAN+rVV10, with Bader's analysis of the density", "program": "our DFT code", "known_error": "In our tests on over 100 crystals, our DFT code's and VASP's mean charges of an element differed by 0.01 e in the median, and by about 0.3 e at most, in perchlorates, where our DFT code's match a calculation with all the electrons."}, "notes": ["Sites are numbered by element in the order of the structure's list, and are given only where an element's atoms differ by 0.05 e or more.", "A Bader charge is not an oxidation state: in a salt it's usually smaller, and in an alloy it also counts how the atoms share the space.", "Our own script averages the atoms' charges, and gives any maximum of the density on a bond between two like atoms of a non-metal or metalloid to those atoms.", "The values leave out spin–orbit coupling.", "The remaining notes are on the crystal's structure and ground state.", "The gap in r²SCAN+rVV10 is typically 20 to 30% too narrow, by our tests."], "caution": "The crystal's structure or ground state is in some doubt; see the notes after the results.", "structure": {"cell": {"a": 7.339, "b": 7.914, "c": 9.207, "alpha": 74.74, "beta": 73.58, "gamma": 66.35}, "sites": [["Rb", "2i", 0.1439, 0.4629, 0.1841], ["K", "2i", 0.3852, 0.7948, 0.3928], ["Si", "2i", 0.1417, 0.9398, 0.8164], ["Te", "2i", 0.1424, 0.1801, 0.5831], ["Te", "2i", 0.2217, 0.0321, 0.0368], ["Te", "2i", 0.3404, 0.6122, 0.7827]], "relaxed_in": "r²SCAN+rVV10", "starting_structure": "a calculated one from the Open Quantum Materials Database"}, "values": {"mean_charges_e": {"Rb": 0.8, "K": 0.81, "Si": 0.94, "Te": -0.85}, "charges_of_unlike_sites_e": {"Te1": -0.92, "Te2": -0.69, "Te3": -0.94}, "mean_basin_volumes_Å3": {"Rb": 30.2, "K": 23.8, "Si": 16.5, "Te": 53.6}}, "ground_state": {"method": "r²SCAN+rVV10", "program": "our DFT code", "energy_above_hull_meV_per_atom": 14, "magnetic_order": "none"}, "notes_on_the_results": {"notes": ["The remaining notes are on the crystal's structure and ground state.", "The crystal's relaxation moved far from the starting structure."]}, "run_times": {"this_property": ["Our DFT code, r²SCAN+rVV10 single point with Bader charges (12 atoms, 100 k-points): 18 s on 16 vCPUs (Intel Xeon)."]}}